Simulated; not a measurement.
{"formula": "CaNiGe2", "space_group": "Cmcm", "property": "phonon-limited electrical resistivity", "method": {"name": "Harmonic phonons and their coupling to the electrons by linear response in r²SCAN, without spin–orbit coupling, and then the Boltzmann equation, whose result our own script scales to the converged plasma energy", "program": "dft", "known_error": "In our tests it gave 0.35 to 1.6 times the measured resistivities of 37 compounds, and typically 0.85 times."}, "notes": ["The mesh of phonons stands for a supercell 12 Å wide. The electrons' smearing of 0.4 eV, with which the phonons were calculated, can hide a weak charge-density wave. For the sums over the Fermi surface, the phonons and their coupling were interpolated onto a much denser mesh.", "The resistivity that is given without an axis is the inverse of the conductivity's mean over directions, the mean free path is a mean too, and the plasma energy a root mean square.", "In our tests on 20 superconductors, λ in r²SCAN was typically 1.5 times the value inferred from experiment."], "caution": "Some of these results are doubtful; see the notes after them.", "values": {"resistivity_300K_microohm_cm": 22, "resistivity_by_axis_300K_microohm_cm": {"a": 22, "b": 33, "c": 16}, "resistivity_rise_300K_percent_per_K": 0.36, "resistivity_77K_microohm_cm": 3.8, "resistivity_of_8nm_wire_along_best_of_three_axes_300K_microohm_cm": 28, "current_weighted_mean_free_path_300K_nm": 6.4, "drude_lifetime_300K_fs": 9.4, "electronic_thermal_conductivity_by_wiedemann_franz_300K_W_per_m_K": 33, "plasma_energy_eV": 4.9, "plasma_energy_by_axis_eV": {"a": 5.0, "b": 4.0, "c": 5.6}, "root_mean_square_fermi_speed_1e6_m_per_s": 0.63, "states_of_both_spins_at_fermi_level_per_eV_per_atom": 0.42, "electron_phonon_coupling_lambda": 0.43, "transport_electron_phonon_coupling": 0.46, "phonon_energy_below_which_half_of_the_transport_coupling_lies_meV": 13, "phonon_energy_below_which_half_of_the_resistivity_at_77K_lies_meV": 11}, "structure": {"cell": {"a": 4.211, "b": 17.066, "c": 4.054}, "sites": [["Ca", "4c", 0, 0.1083, 0.25], ["Ni", "4c", 0, 0.3211, 0.25], ["Ge", "4c", 0, 0.457, 0.25], ["Ge", "4c", 0, 0.7505, 0.25]], "relaxed_in": "r²SCAN", "starting_structure": "a calculated one from the Materials Project"}, "ground_state": {"method": "r²SCAN", "program": "dft", "energy_above_hull_meV_per_atom": 0, "magnetic_order": "none"}, "notes_on_the_results": {"notes": ["In μΩ cm, the resistivity is 1207 times the transport coupling, λ_tr, over the square of the plasma energy in eV, times 0.97 for how fully 300 K excites the phonons, and times 0.97 for the rest: the current favours the states that scatter least, and the bands change within kT of the Fermi level. The rise with temperature and the value at 77 K are by Ziman's formula, which at 77 K lay 10 to 80% above the full Boltzmann equation in our tests.", "The wire is a square one along c, the best of three directions at right angles, whose walls scatter every electron diffusely. Wires in other directions may differ: in our two tests on cubic metals, they gave up to 7% more in NiAl, and about twice as much in ReO₃.", "The mean free path isn't scaled to the converged plasma energy, and its convergence with the mesh for the Fermi surface wasn't checked. With an eighth of the points on the mesh for the Fermi surface, the resistivity comes out within 1%, and the wire's differs by under 1%. The full mesh's density of states is within 3% of the converged one. The phonons' own mesh wasn't refined. The phonons were calculated directly at none of the wavevectors that would double the primitive cell, so an instability there could be missed.", "The remaining notes are on the crystal's structure and ground state.", "Learned potentials relaxed some other structures of this formula and put them higher, and DFT didn't calculate them, so one may still be lower."]}, "run_times": {"this_property": ["r²SCAN single point, 2 runs (8 atoms): 7 s (64 k-points) and 30 s (576 k-points) on 4 vCPUs (Intel Xeon).", "r²SCAN relaxation (8 atoms, 270 k-points, 4 steps): 12 s on 4 vCPUs (Intel Xeon 6975P-C).", "r²SCAN DFPT electron–phonon coupling with its ground state, Boltzmann resistivity and Eliashberg equations (8 atoms, 405 k-points, 15-point q-mesh, 7,680-point fine k- and q-mesh): 18 min on 60 vCPUs (Intel Xeon).", "Together these used 18 vCPU-hours."]}}